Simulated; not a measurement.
{"film": "amorphous In–Ga oxide (In:Ga = 1:1)", "defect": "one added H", "method": "Plane-wave PAW DFT in VASP 6.6.1, with the potentials In_d, Ga_d_GW, Zn, O and H, at 450 eV, in a periodic amorphous cell of about 72 metal atoms, made self-consistent at the one k-point (¼, ¼, ¼). Each run begins with a rough one in PBEsol, which in a charged cell gives a BRMIX warning, as it starts from neutral atoms. Every run is a single point at a structure that r²SCAN relaxed in our DFT code, in a cell that a learned potential had quenched. A defect's structure is a minimum from a search about one site. It needn't be the lowest there, nor its charge the stable one. The cell has one defect for about 100 O, and a uniform background cancels any charge. Its O are matched to the perfect film's by the least movement, which also names any vacant site, and a distance from the defect is from the nearest of that site and its H. r²SCAN and LAK are meta-GGAs, and HSE06 is a screened hybrid. A shift is a core electron's binding energy, as XPS sees it, less its element's mean in the perfect cell. An initial-state shift has no hole, and is that of the depth of r²SCAN's 1s level, for the metals too. A shift with the hole comes from the cost in total energy of taking an electron from one atom's O 1s, In 3d, Ga 2p or Zn 2p shell and out of the cell, while the valence electrons relax, without spin, and the atoms and the other core electrons are held. That cost less the 1s level's depth is set against its mean over eight O, or two atoms of that metal, drawn at random from the perfect cell, and the difference is added to the initial-state shift. A defect's cell is aligned with the perfect one on the levels of the half of the atoms that lie furthest from the defect. The atoms described are any hydroxyl's O, the nearest metal to any H on metal and, where electrons are trapped, the nearby metal or pair of metals whose spheres gain most s electrons in r²SCAN. Beside an H, those must also match the metals that hold the electrons in our DFT code. If that leaves no O or no metal, the most changed one is added, which is that within 4 Å whose 1s level the defect moves most, up or down. In, Ga and Zn count as bonded to O within 2.65, 2.35 and 2.5 Å, and to H within 2.45, 2.2 and 2.25, and H to O within 1.3.", "film's_making": "The film is modelled by 8 cubic, periodic and stoichiometric cells of 180 atoms, with no surface and no hydrogen of their own. A learned potential cooled each from a melt, at 10 K/ps from 1,900 to 700 K, at no pressure. r²SCAN relaxed the cells to zero pressure, though a cube keeps a shear stress of about 1 GPa, and aged them: it put a vacancy (neutral, and +2) or a proton at each O, or a hydride beside each metal atom, relaxed, undid that and relaxed again, and kept any form that was over 0.04 eV lower with no O–O or metal–metal bond. A wider search can still find lower ones. A sputtered or ALD film isn't made so, and its structure may differ.", "known_errors": "An initial-state shift can have the wrong sign beside a defect: in our first 450 or so defects, r²SCAN's hole added 0.4 to 1.0 eV at a hydroxyl, and took 0.3 to 1.0 eV from a metal with trapped electrons, 0.2 ± 0.1 from a hydride's metal and 0.1 ± 0.2 from an O beside a vacancy. Beside a charged defect that was alone, with no free carriers, the shifts would be roughly 0.2 eV higher for each positive charge and lower for each negative one, which can be 100% of them, and that isn't added. The few drawn atoms leave the zero of the shifts with a hole unsure by about 0.04 eV, or 8% of a shift of 0.5 eV. In five defects' cells, a cutoff of 600 eV or four k-points moved r²SCAN's shifts by at most 0.01 eV, or 2% of their mean size. Between gases, such shifts were within about 5% of those of PySCF with all electrons, though each metal had only two or three gases. No larger cell was tried, and no second code has repeated a film.", "lab_check": "Against hydroxyls' measured O 1s shifts in eight crystalline hydroxides and oxyhydroxides, r²SCAN's were 14% (0.16 eV) off on average, mostly too small, which passes our bar of 25%. LAK's and HSE06's were 12% off. In amorphous InGaZnO₄, ZnGa₂O₄ and ZnAl₂O₄, seven separations of O 1s from a metal's line, less the same in that metal's own oxide, were 92% (0.23 eV) off in r²SCAN, which misses that bar, though the sources themselves scatter by 0.1 to 0.3 eV. The shifts of metal–metal bonds in GaSe and InSe had the right sign and were 33% too small, but are too few for a test. No shift at a vacancy or a hydride was checked.", "series": "XPS shifts: added H atoms in amorphous In–Ga oxide (In:Ga = 1:1)", "cell": {"name": "cell 8, site 88", "atoms_with_no_defect": "In36 Ga36 O108", "side_Å": 13.16, "film's_density_g/cm³": 6.02}, "charge": "−1", "hydrogen_is": "a hydroxyl", "atoms_within_4_Å_of_the_defect_or_described_below,_by_their_numbers_in_this_cell,_xyz_in_Å": "H 180: 0.00 0.00 0.00; O 95: -0.20 0.05 -0.95; Ga 53: 0.76 1.61 -1.56; O 172: 1.49 0.32 1.89; O 136: -1.51 -0.23 2.17; In 0: -2.23 -0.55 -1.42; O 144: 2.33 1.15 -0.81; O 88: -1.72 -2.18 -0.05; In 22: 0.23 -2.63 -0.98; O 121: -0.28 2.87 -0.70; Ga 58: 0.05 0.26 3.02; Ga 70: -2.27 1.42 1.57; O 148: -3.20 0.19 0.37; In 13: 2.62 1.92 1.13; Ga 69: -2.72 -1.53 1.56; O 160: -0.78 2.09 2.72; O 161: -2.41 1.40 -2.22; O 100: 1.62 -0.23 -3.29; In 11: 3.21 -0.45 -1.81; O 159: 0.72 -1.80 3.22; Ga 42: 2.51 -1.16 2.58; O 179: 0.93 -3.63 0.78; Ga 41: -2.05 3.06 -1.26; O 120: 3.03 -2.40 -0.94", "about_this_form": ["In r²SCAN this form's highest filled level lies over the conduction edge or within 0.3 eV of it, so in a larger cell the band may take its electrons.", "Its H is bonded as at charge +1, and metals nearby trap the two further electrons. Except in Ga-rich films with no In, such forms nearly always lie over their site's form at +1 in HSE06, even with the Fermi level at the conduction edge."], "atoms": [{"line": "O 1s of atom 95", "is": "a hydroxyl's O", "neighbours_(and_how_many_O_each_metal_has)": "Ga at 1.92 Å (4 O), In at 2.17 Å (5 O); H at 0.974 Å", "from_the_defect_Å": 0.97, "in_the_perfect_film": "Ga at 1.84 Å (4 O), In at 2.07 Å (5 O), In at 2.13 Å (5 O)", "moved_from_there_Å": 0.26, "initial-state_shift_in_r²SCAN_eV": 1.13, "of_which_the_change_from_the_perfect_film_eV": 1.47, "shift_with_the_hole_eV": {"r²SCAN": 1.68, "LAK": 1.77, "HSE06": 1.65}}, {"line": "In 3d of atom 22", "is": "a metal with a share of the trapped electrons", "neighbours": "O at 2.13 and 2.21 Å; nearest metal Ga at 3.15 Å", "from_the_defect_Å": 2.82, "in_the_perfect_film": "O at 2.12, 2.13, 2.13, 2.15 and 2.16 Å; nearest metal In at 3.12 Å", "moved_from_there_Å": 0.57, "s_electrons_gained_in_r²SCAN": 0.35, "initial-state_shift_in_r²SCAN_eV": 0.1, "of_which_the_change_from_the_perfect_film_eV": 0.03, "shift_with_the_hole_eV": {"r²SCAN": -0.88, "LAK": -0.92, "HSE06": -0.99}}], "other_atoms_within_4_Å": {"columns": "the atom (and its neighbours), its distance from the defect in Å, its initial-state shift in r²SCAN, and the change in that from the perfect film, in eV", "rows": ["Ga 53 (4 O) 2.36 0.09 0.47", "O 172 (InGa2) 2.43 -0.01 0.12", "O 136 (Ga3) 2.65 0.12 0.00", "In 0 (5 O) 2.70 0.36 0.28", "O 144 (In2Ga) 2.73 -0.31 0.16", "O 88 (In3Ga) 2.77 -0.23 -0.03", "O 121 (InGa2) 2.96 0.15 0.18", "Ga 58 (5 O) 3.03 0.05 -0.04", "Ga 70 (5 O) 3.10 0.61 0.00", "O 148 (In2Ga2) 3.22 0.17 0.06", "In 13 (5 O) 3.44 -0.09 0.11", "Ga 69 (6 O, was 5 O) 3.49 -0.02 0.07", "O 160 (InGa3) 3.52 0.38 -0.02", "O 161 (InGa2) 3.56 0.40 0.11", "O 100 (In2Ga) 3.67 -0.05 0.23", "In 11 (5 O) 3.71 -0.21 0.20", "O 159 (In2Ga2) 3.76 -0.04 -0.02", "Ga 42 (5 O) 3.78 -0.29 -0.18", "O 179 (In2Ga) 3.82 -0.27 -0.22", "Ga 41 (4 O) 3.89 0.36 0.06", "O 120 (InGa2, was In2Ga) 3.98 0.26 0.27"]}, "initial-state_shifts_in_r²SCAN_of_the_cell's_107_O_other_than_a_hydroxyl's": {"mean_change_from_the_perfect_film_of_the_12_within_4_Å_eV": 0.07, "greatest_eV": {"here": 0.95, "at_the_same_sites_in_the_perfect_film": 0.91}, "number_over_+0.8_eV": {"here": 4, "at_the_same_sites_in_the_perfect_film": 3}}, "rough_addition_to_the_shifts_beside_the_defect_if_it_were_alone,_with_no_background_or_free_carriers,_as_a_point_charge_in_the_film's_calculated_static_permittivity_eV": -0.2, "mean_seconds_for_one_hole_on_16_vCPUs,_with_the_last_two_starting_from_r²SCAN's_orbitals": {"the start in PBEsol": 252, "r²SCAN": 392, "LAK": 580, "HSE06": 2454}, "run_times": ["r²SCAN ground state, with core levels and field gradients, in VASP, 2 runs (180 to 181 atoms): 509 to 702 s each on 16 vCPUs (AMD EPYC).", "single points with a core hole in r²SCAN, then LAK, then HSE06, in VASP, 2 runs (181 atoms): 3,333 to 4,027 s each on 16 vCPUs (Intel Xeon).", "LAK ground state, with core levels and field gradients, in VASP (181 atoms): 486 s on 16 vCPUs (AMD EPYC).", "HSE06 ground state, with core levels and field gradients, in VASP (181 atoms): 4,005 s on 16 vCPUs (Intel Xeon)."]}